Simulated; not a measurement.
{"formula": "YSc(BO3)2", "space_group": "R-3", "property": "lattice thermal conductivity", "of": {"temperature_K": 600}, "method": {"name": "the phonons' Boltzmann equation with three-phonon, four-phonon and isotope scattering, and wave-like tunnelling between branches, on forces from r²SCAN", "program": "The DFT code, phono3py 4.13 and FourPhonon 1.3, with our own scripts for the force constants", "known_error": "In our test of r²SCAN near 300 K on 44 crystals that are bonded in three dimensions, it lay typically 13% above single crystals' measured values and 50% above polycrystals', and one in ten was off by a factor of 2."}, "notes": ["Y and Sc are ordered here on sites with like surroundings, over which a real sample may mix them at random. The conductivity is the ordered model's. Scattering by disorder is left out, so the disordered alloy's may be several times lower, above all where it mixes unlike masses.", "The conductivity is a mean over directions, for the perfect lattice as it is at 0 K, whether or not that survives to this temperature.", "The force constants were fitted to the forces in 142 randomly displaced supercells, with Born charges found by perturbation theory with r²SCAN.", "The strongest bonds set the cubic forces' share, which says little of a loosely held atom.", "The carriers' medians are weighted by the heat that each mode carries, and that of the free path needn't be the product of the other two. These medians follow whichever modes still carry the heat, so more scattering can raise them.", "Branches are counted from the lowest at each wavevector.", "The phonons' mesh has 1,089 wavevectors, and a listed mode's share of the heat is that of all its equivalent wavevectors together. The modes nearest Γ also stand for the longer waves that the mesh misses, so their shares, and those of the lowest frequencies, depend on the mesh.", "Tunnelling between branches is in the conductivity, and is left out of the shares of the heat and of the medians.", "Wavevectors q are in the reciprocal axes of the conventional cell.", "The remaining notes are on the crystal's structure and ground state.", "The gap in r²SCAN is typically 20 to 30% too narrow, by our tests."], "values": {"conductivity_W_per_m_K": 4.5, "conductivity_by_axis_W_per_m_K": {"a": 4.8, "b": 4.8, "c": 3.8}, "isotopically_pure_conductivity_W_per_m_K": 4.6, "conductivity_in_100_nm_grains_W_per_m_K": 3.6, "conductivity_by_axis_within_one_100_nm_grain_W_per_m_K": {"a": 4.0, "b": 4.0, "c": 2.8}, "frequency_below_which_heat_is_carried_in_100_nm_grains_cm-1": {"50%": 104, "90%": 289}, "percent_of_heat_by_the_lowest_three_branches_in_100_nm_grains": 66, "lattice_thermal_diffusivity_mm2_per_s": 1.4, "isochoric_heat_capacity_MJ_per_m3_K": 3.23, "heat_carriers": {"median_free_path_nm": 14, "median_speed_km_per_s": 3.8, "median_lifetime_ps": 3.3, "percent_of_heat_capacity_that_carries_half_the_heat": 0.85}, "frequency_below_which_heat_is_carried_cm-1": {"50%": 84, "90%": 252}, "percent_of_heat_by_frequency_cm-1": {"0 to 50": 21, "50 to 100": 37, "100 to 150": 17, "150 to 200": 9, "200 to 250": 6, "250 to 300": 3, "300 to 350": 1, "350 to 400": 1, "400 to 450": 2, "over 450": 4}, "percent_of_heat_by_branch": {"1": 23, "2": 26, "3": 24, "4": 5, "5": 3, "6": 4, "7 to 30": 15}, "modes_that_carry_the_most_heat": [{"branch": 3, "at": "q = (1/11, 0, 0)", "equivalent_wavevectors": 6, "frequency_cm-1": 64, "speed_km_per_s": 8.7, "lifetime_ps": 7.7, "percent_of_heat": 5.5}, {"branch": 2, "at": "q = (1/11, 0, 0)", "equivalent_wavevectors": 6, "frequency_cm-1": 35, "speed_km_per_s": 5.3, "lifetime_ps": 18, "percent_of_heat": 4.9}, {"branch": 3, "at": "q = (0, 0, 1/3)", "equivalent_wavevectors": 2, "frequency_cm-1": 48, "speed_km_per_s": 6.8, "lifetime_ps": 27, "percent_of_heat": 4.3}, {"branch": 2, "at": "q = (1/11, 0, 1/3)", "equivalent_wavevectors": 6, "frequency_cm-1": 39, "speed_km_per_s": 3.9, "lifetime_ps": 23, "percent_of_heat": 2.9}, {"branch": 1, "at": "q = (0, 1/11, 1/3)", "equivalent_wavevectors": 6, "frequency_cm-1": 41, "speed_km_per_s": 4.3, "lifetime_ps": 18, "percent_of_heat": 2.8}, {"branch": 3, "at": "q = (0, 1/11, 1/3)", "equivalent_wavevectors": 6, "frequency_cm-1": 74, "speed_km_per_s": 7.2, "lifetime_ps": 5.8, "percent_of_heat": 2.5}, {"branch": 1, "at": "q = (1/11, 0, 0)", "equivalent_wavevectors": 6, "frequency_cm-1": 29, "speed_km_per_s": 4.4, "lifetime_ps": 14, "percent_of_heat": 2.5}, {"branch": 3, "at": "q = (1/11, 0, 1/3)", "equivalent_wavevectors": 6, "frequency_cm-1": 84, "speed_km_per_s": 7.9, "lifetime_ps": 4.4, "percent_of_heat": 2.3}], "heat_capacity_weighted_anharmonic_linewidth_percent_of_frequency": 3.6, "cubic_forces_at_classical_thermal_displacements_percent_of_harmonic": 20, "four_phonon_percent_of_heat_carrying_phonons_scattering": 9, "tunnelling_percent_of_conductivity": 12}, "structure": {"cell": {"a": 4.869, "c": 15.94}, "sites": [["Y", "3a", 0, 0, 0], ["Sc", "3b", 0, 0, 0.5], ["B", "6c", 0, 0, 0.245], ["O", "18f", 0.0194, 0.292, 0.2463]], "relaxed_in": "r²SCAN", "starting_structure": "a calculated one from the Materials Project"}, "ground_state": {"method": "r²SCAN", "program": "dft", "energy_above_hull_meV_per_atom": 11, "magnetic_order": "none"}, "notes_on_the_results": {"notes": ["The conductivity would be 10% higher without four-phonon scattering, and unchanged in the relaxation-time approximation.", "Our own correction for the longest sound waves, which phono3py's mesh samples poorly, gives 12% of the conductivity.", "The grains' walls are taken to scatter every phonon. The conductivity in grains includes 0.55 W/(m K) of tunnelling, which was calculated again with the walls' scattering added to the modes' widths. The values by axis within one grain include tunnelling.", "Tunnelling isn't calculated again for the mean values without four-phonon scattering and with one isotope of each element, but is held at 0.55 W/(m K).", "By the fitted force constants, the lowest optical mode at Γ is 135 cm⁻¹, with 53% of its kinetic energy on O and 37% on Y; and the lowest mode of the waves that double the cell, at q = (0, 1/2, 1), is 62 cm⁻¹, moving the atoms mostly perpendicular to c, with 55% of its kinetic energy on Y, 25% on O and 17% on Sc. A mode can be low because its atoms are heavy, so these shares needn't show which atom is held most loosely.", "A separate calculation of its harmonic spectrum, by frozen waves, found no imaginary mode at its own wavevectors."]}, "run_times": {"this_property": ["Drawing of randomly displaced supercells: 2 s on 4 vCPUs (AMD EPYC).", "r²SCAN single point, 146 runs: from 4 s (30 atoms, 2×2×2 k-mesh) to 43 s (50 atoms, 6 k-points) on 4 vCPUs, summing to 32 min.", "r²SCAN DFPT permittivity and Born charges with their ground state (10 atoms, 98 k-points, further k-points of its own for the field's response): 10 s on 4 vCPUs (AMD EPYC 9R45).", "phono3py and FourPhonon, phonon Boltzmann transport with three-phonon scattering and randomly sampled four-phonon processes, after a fit of force constants to given forces (10 atoms, 1,089 three-phonon q-points): 4.0 min on 16 vCPUs (AMD EPYC).", "Together these used 3.2 vCPU-hours."]}}